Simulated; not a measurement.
{"formula": "ZnSiO3", "space_group": "Pbca", "property": "dielectric response", "method": {"name": "r²SCAN perturbation theory, at 0 K", "program": "dft", "known_error": "In our tests against measurements, in r²SCAN, electronic permittivities of main-group and closed-shell compounds were typically 4% too high (65 crystals), and static ones under 20 were 4% off (85, mostly measured at room temperature)."}, "notes": ["The indices and the reflectance, at normal incidence, hold well below the gap and above the vibrations, and the polarisability is by Clausius and Mossotti's relation. A single permittivity is a mean over directions, and the single index and the reflectance follow from the mean electronic permittivity. The principal indices are listed lowest first, and the birefringence is their spread.", "Tensors have x along a and y in the plane of a and b, and a Born tensor is that of the atom at its site's listed position, with a row for each direction of the field. An element's sites are numbered in the structure's order.", "The listed frequencies are harmonic, at Γ and transverse, with each degenerate set given once. Stability away from Γ wasn't calculated.", "The remaining notes are on the crystal's structure and ground state.", "The measured crystal that matches it was made under high pressure, and may be only metastable at normal pressure.", "The gap in r²SCAN is typically 20 to 30% too narrow, by our tests."], "values": {"static_permittivity": 8.27, "electronic_permittivity": 3.06, "ionic_permittivity": 5.22, "refractive_index": 1.75, "principal_refractive_indices": [1.735, 1.739, 1.77], "birefringence": 0.036, "reflectance_below_the_gap": 0.074, "electronic_polarisability_Å3_per_formula_unit": 5.38, "static_permittivity_tensor": [[6.69, 0, 0], [0, 7.95, 0], [0, 0, 10.2]], "electronic_permittivity_tensor": [[3.13, 0, 0], [0, 3.02, 0], [0, 0, 3.01]], "born_charges_e": [{"site": "Zn1", "mean": 2.32, "tensor": [[2.45, -0.07, -0.01], [0, 2.12, 0.03], [0, 0.02, 2.39]]}, {"site": "Zn2", "mean": 2.09, "tensor": [[2.24, 0.09, 0.01], [0.15, 2.03, 0.01], [0.01, 0.01, 2.01]]}, {"site": "Si1", "mean": 3.35, "tensor": [[3.4, -0.05, -0.12], [-0.06, 3.45, 0.44], [-0.21, 0.03, 3.18]]}, {"site": "Si2", "mean": 3.35, "tensor": [[3.42, 0.04, 0.04], [0.1, 3.49, 0.39], [0.19, 0.03, 3.13]]}, {"site": "O1", "mean": -1.86, "tensor": [[-2.44, -0.07, -0.73], [-0.05, -1.44, 0.07], [-0.71, 0.06, -1.7]]}, {"site": "O2", "mean": -1.89, "tensor": [[-1.69, -0.04, -0.03], [0, -2.38, -0.01], [0.02, -0.09, -1.6]]}, {"site": "O3", "mean": -1.8, "tensor": [[-1.63, 0.11, -0.03], [0.13, -1.7, -0.63], [0.07, -0.61, -2.08]]}, {"site": "O4", "mean": -1.86, "tensor": [[-2.4, 0.03, 0.84], [0, -1.46, -0.04], [0.76, -0.06, -1.73]]}, {"site": "O5", "mean": -1.79, "tensor": [[-1.67, 0.16, 0.04], [0.21, -1.67, -0.65], [0.18, -0.63, -2.03]]}, {"site": "O6", "mean": -1.9, "tensor": [[-1.67, -0.02, -0.04], [0.01, -2.45, -0.06], [-0.03, -0.14, -1.57]]}], "infrared_active_frequencies_cm-1": [47, 68, 74, 84, 91, 102, 104, 105, 124, 125, 130, 137, 137, 142, 145, 150, 152, 159, 196, 202, 206, 222, 230, 232, 235, 244, 249, 262, 265, 266, 274, 283, 287, 300, 302, 310, 322, 322, 340, 354, 355, 363, 373, 407, 416, 423, 424, 429, 451, 453, 474, 477, 483, 484, 496, 496, 502, 517, 535, 540, 549, 556, 561, 625, 641, 661, 662, 769, 781, 839, 882, 896, 919, 937, 959, 966, 970, 974, 990, 990, 999, 1031, 1038, 1038, 1077, 1085, 1094], "permittivity_that_each_adds": [0.0, 0.01, 0.04, 0.0, 0.04, 0.08, 0.01, 0.0, 0.01, 0.0, 0.01, 0.01, 0.23, 0.92, 0.04, 0.02, 0.16, 0.12, 0.28, 0.0, 0.38, 0.04, 0.35, 0.06, 0.12, 0.09, 0.05, 0.01, 0.02, 0.04, 0.0, 0.16, 0.0, 0.01, 0.04, 0.0, 0.0, 0.0, 0.04, 0.02, 0.0, 0.04, 0.0, 0.01, 0.03, 0.02, 0.04, 0.0, 0.16, 0.0, 0.12, 0.04, 0.0, 0.12, 0.0, 0.26, 0.02, 0.03, 0.0, 0.03, 0.0, 0.0, 0.05, 0.09, 0.0, 0.0, 0.0, 0.01, 0.01, 0.09, 0.0, 0.27, 0.0, 0.0, 0.0, 0.0, 0.0, 0.04, 0.11, 0.0, 0.05, 0.05, 0.08, 0.0, 0.0, 0.0, 0.03], "other_optical_frequencies_cm-1": [46, 60, 60, 63, 71, 84, 93, 94, 96, 97, 98, 102, 106, 110, 111, 113, 119, 120, 120, 130, 135, 135, 135, 140, 140, 142, 143, 147, 147, 154, 154, 155, 159, 162, 163, 167, 191, 207, 209, 218, 225, 227, 232, 241, 243, 243, 246, 251, 254, 257, 258, 262, 269, 281, 287, 289, 296, 302, 302, 305, 310, 313, 322, 323, 337, 338, 340, 343, 351, 352, 358, 360, 364, 366, 398, 407, 413, 417, 420, 424, 431, 431, 436, 450, 451, 454, 457, 457, 461, 475, 479, 482, 486, 493, 512, 514, 516, 523, 523, 525, 527, 533, 535, 542, 549, 550, 553, 557, 559, 561, 635, 638, 663, 663, 769, 774, 775, 779, 783, 783, 851, 853, 854, 866, 870, 877, 899, 918, 935, 950, 952, 953, 964, 965, 969, 972, 978, 983, 983, 991, 992, 1030, 1037, 1038, 1047, 1051, 1074, 1094, 1112, 1114], "highest_polar_longitudinal_frequency_cm-1": 1137}, "measured": ["Measured on ZnSiO3 (amorphous): refractive index 1.65 (at 589 nm)."], "structure": {"cell": {"a": 5.295, "b": 18.203, "c": 9.198}, "sites": [["Zn", "8c", 0.0857, 0.1262, 0.1415], ["Zn", "8c", 0.0889, 0.1237, 0.4852], ["Si", "8c", 0.0951, 0.7251, 0.6643], ["Si", "8c", 0.2186, 0.0272, 0.8339], ["O", "8c", 0.0663, 0.552, 0.715], ["O", "8c", 0.0974, 0.6852, 0.1662], ["O", "8c", 0.1234, 0.6882, 0.5057], ["O", "8c", 0.161, 0.1966, 0.757], ["O", "8c", 0.2114, 0.5675, 0.985], ["O", "8c", 0.2211, 0.5623, 0.3392]], "relaxed_in": "r²SCAN", "starting_structure": "a measured one from the Crystallography Open Database"}, "ground_state": {"method": "r²SCAN", "program": "dft", "energy_above_hull_meV_per_atom": 29, "magnetic_order": "none"}, "notes_on_the_results": {"notes": ["Of the 5.22 that the ions add to the mean permittivity, 0.92 comes from the vibration at 142 cm⁻¹ (kinetic energy 62% Zn and 29% O). The lowest vibration that adds 0.1 or more is at 137 cm⁻¹ (75% Zn and 21% O), and adds 0.23. The polar vibrations' mean frequency, weighted by what each adds and taken over inverse squares, is 205 cm⁻¹. That leaves out those under 102 cm⁻¹, which together add only 0.08.", "The lowest optical vibration's kinetic energy is 68% O, 22% Zn and 11% Si, and the highest one's 83% O and 17% Si.", "The structure's symmetry forbids piezoelectricity."]}, "run_times": {"this_property": ["r²SCAN DFPT Γ-point phonons, permittivity and Born charges with their ground state (80 atoms, 12 k-points, further k-points of its own for the field's response): 8.4 min on 16 vCPUs (AMD EPYC)."]}}